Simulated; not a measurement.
{"series": "Permittivity and gap: perovskite SrTiO₃ with 1 Mg for Ti and 2 M for Ti in 4 formula units, in the lowest arrangement found, stress-free", "what_changes": "M", "about": "These values are gathered from the members' own records, and the series may have further members that aren't given here. A pair of members is compared in the methods that have both. The methods disagree on it if two put it in opposite orders, each by more than any stated margin, and it's otherwise too close to tell if one is within that margin. Signs are counted likewise. A percentage is null where the mean size is within the margin. Agreement between methods doesn't show that they're right.", "quantities": [{"quantity": "1000 over the mean static permittivity"}, {"quantity": "the permittivity between fields of ±1 MV/cm along the most polarisable axis", "methods_and_checks": ["DFT in VASP at 0 K, in small ordered cells, from structures that the learned potential PET-MAD proposed. Each functional has its own relaxations. Of the checks against measurements that bear on such cells, r²SCAN+rVV10 passed none and missed 1, as the members' records say. A doped cell is one arrangement in one shape of cell, either of which can decide the sign of a change."]}, {"quantity": "the gap, in eV", "methods_and_checks": ["DFT in VASP at 0 K, in small ordered cells, from structures that the learned potential PET-MAD proposed. Each functional has its own relaxations, but for the hybrids and any G₀W₀, which are on the r²SCAN+rVV10 structures. Of the checks against measurements that bear on such cells, HSE06 passed 1 and missed none, as the members' records say. A doped cell is one arrangement in one shape of cell, either of which can decide the sign of a change."], "agreement": {"margin": 0.02, "all methods": {"on_each_pair's_order": {"agree": 0, "disagree": 1}}, "LDA against r²SCAN+rVV10": {"on_each_pair's_order": {"agree": 0, "disagree": 1}, "mean_difference": -0.445, "mean_absolute_difference_as_percent_of_the_mean_size": 20.3}, "HSE06 against r²SCAN+rVV10": {"on_each_pair's_order": {"agree": 1, "disagree": 0}, "mean_difference": 1.07, "mean_absolute_difference_as_percent_of_the_mean_size": 48.6}, "dielectric-dependent hybrid against r²SCAN+rVV10": {"on_each_pair's_order": {"agree": 1, "disagree": 0}, "mean_difference": 1.36, "mean_absolute_difference_as_percent_of_the_mean_size": 62.1}}}]}